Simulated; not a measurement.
{"formula": "EuTeO4", "space_group": "P2", "property": "electric field gradients and quadrupole couplings", "method": {"name": "r²SCAN", "program": "dft", "known_error": "In our tests on 74 crystals, none a known magnet or with a U, 83 quadrupole couplings lay typically 10% from the measured ones, but small ones can be far off, and in four salts with nearly degenerate d orbitals Fe's Mössbauer splittings were mostly 1.6 to 3 times too large."}, "notes": ["The gradients are for atoms at rest. Vzz is the tensor's principal value of largest size. A coupling is the size of eQVzz/h, for the isotope's tabulated quadrupole moment Q (Stone, IAEA, INDC(NDS)-0833, 2021). A site's number counts its element's sites in the structure's order.", "Spin–orbit coupling is left out, which can move the gradients at and beside Eu and Te. In our tests it moved some heavy elements' by next to nothing, and Bi's in Bi₂Se₃ by over half.", "The gradients are those of the magnetic state, whose order, uneven filling of the orbitals or slight distortion can give a site a gradient or an asymmetry that the structure's symmetry forbids. Where it makes a site's atoms differ, the largest is given. An NQR line leaves out the hyperfine field of that order, which would split it.", "The remaining notes are on the crystal's structure and ground state.", "r²SCAN can make the volume of a compound of divalent Eu 5% too small. It also binds trivalent Eu too weakly, by about 0.6 eV for each Eu atom beyond its usual error, in our test against measurement.", "r²SCAN can choose the wrong magnetic order in a metal."], "caution": "Some of these results are doubtful; see the notes after them.", "structure": {"cell": {"a": 5.262, "b": 12.783, "c": 5.342, "beta": 90.07}, "sites": [["Eu", "1a", 0, 0, 0], ["Eu", "1b", 0, 0.325, 0.5], ["Eu", "1c", 0.5, 0.4941, 0], ["Eu", "1d", 0.5, 0.821, 0.5], ["Te", "1a", 0, 0.736, 0], ["Te", "1b", 0, 0.5891, 0.5], ["Te", "1c", 0.5, 0.2307, 0], ["Te", "1d", 0.5, 0.084, 0.5], ["O", "2e", 0.1933, 0.4849, 0.3377], ["O", "2e", 0.1994, 0.7035, 0.329], ["O", "2e", 0.2194, 0.8405, 0.8673], ["O", "2e", 0.2341, 0.6093, 0.7714], ["O", "2e", 0.2611, 0.211, 0.2656], ["O", "2e", 0.2805, 0.9792, 0.367], ["O", "2e", 0.3009, 0.1162, 0.8291], ["O", "2e", 0.3117, 0.3352, 0.8319]], "relaxed_in": "r²SCAN", "starting_structure": "a guess, made by putting other elements into another crystal's structure, and relaxing or resizing it with learned potentials"}, "values": {"sites": {"Eu1": {"Vzz_1e21_V_per_m2": null}, "Eu2": {"Vzz_1e21_V_per_m2": null}, "Eu3": {"Vzz_1e21_V_per_m2": null}, "Eu4": {"Vzz_1e21_V_per_m2": null}, "Te1": {"Vzz_1e21_V_per_m2": -19.1, "asymmetry": 0.78}, "Te2": {"Vzz_1e21_V_per_m2": -4.03, "asymmetry": 0.49}, "Te3": {"Vzz_1e21_V_per_m2": -5.41, "asymmetry": 0.31}, "Te4": {"Vzz_1e21_V_per_m2": -21.0, "asymmetry": 0.67}, "O1": {"Vzz_1e21_V_per_m2": 11.8, "asymmetry": 0.14, "Vzz_axis": "towards a neighbouring Te", "isotope": "17O", "quadrupole_coupling_size_MHz": 7.28, "highest_NQR_line_MHz": 2.18}, "O2": {"Vzz_1e21_V_per_m2": 9.02, "asymmetry": 0.96, "Vzz_axis": "at 29° to its shortest bond (to Te)", "isotope": "17O", "quadrupole_coupling_size_MHz": 5.58, "highest_NQR_line_MHz": 1.49}, "O3": {"Vzz_1e21_V_per_m2": 10.7, "asymmetry": 0.06, "Vzz_axis": "towards a neighbouring Te", "isotope": "17O", "quadrupole_coupling_size_MHz": 6.63, "highest_NQR_line_MHz": 1.99}, "O4": {"Vzz_1e21_V_per_m2": 10.5, "asymmetry": 0.57, "Vzz_axis": "towards a neighbouring Te", "isotope": "17O", "quadrupole_coupling_size_MHz": 6.5, "highest_NQR_line_MHz": 1.84}, "O5": {"Vzz_1e21_V_per_m2": 10.7, "asymmetry": 0.51, "Vzz_axis": "towards a neighbouring Te", "isotope": "17O", "quadrupole_coupling_size_MHz": 6.62, "highest_NQR_line_MHz": 1.9}, "O6": {"Vzz_1e21_V_per_m2": 10.5, "asymmetry": 0.06, "Vzz_axis": "towards a neighbouring Te", "isotope": "17O", "quadrupole_coupling_size_MHz": 6.52, "highest_NQR_line_MHz": 1.95}, "O7": {"Vzz_1e21_V_per_m2": 8.76, "asymmetry": 0.99, "isotope": "17O", "quadrupole_coupling_size_MHz": 5.42, "highest_NQR_line_MHz": 1.44}, "O8": {"Vzz_1e21_V_per_m2": 11.6, "asymmetry": 0.15, "Vzz_axis": "towards a neighbouring Te", "isotope": "17O", "quadrupole_coupling_size_MHz": 7.2, "highest_NQR_line_MHz": 2.15}}}, "ground_state": {"method": "r²SCAN", "program": "dft", "energy_above_hull_meV_per_atom": 78, "magnetic_order": "ferromagnetic", "kind_of_order_is_decided_in_this_method": false}, "notes_on_the_results": {"notes": ["In 10²¹ V/m², Vzz comes out as +8.22 (asymmetry 0.01) at Eu1, −3.4 (asymmetry 0.60) at Eu2, +2.29 (asymmetry 0.90) at Eu3 and +8.35 (asymmetry 0.13) at Eu4. That isn't given as a value, since the f shell isn't half full, and this calculation can't be relied on for which of its orbitals are filled.", "By Löwdin's projections, O1's p orbital along the axis of Vzz holds 1.48 electrons, and the two across it 1.78 each on average; O3's p orbital along the axis of Vzz holds 1.47 electrons, and the two across it 1.77 each on average; O8's p orbital along the axis of Vzz holds 1.48 electrons, and the two across it 1.78 each on average. These counts move charge from anions to cations, so they compare only between sites with like neighbours, and to about 0.03 electron. In our tests such counts followed large changes of a gradient, but not always those of about 10%.", "At Te1, Te2, Te3 and Te4, a coarser mesh of k-points may change the gradient by up to a quarter, or by 0.04 × 10²¹ V/m² where it is small.", "Where the asymmetry is near 1, Vzz's sign and axis say little.", "The remaining notes are on the crystal's structure and ground state.", "The crystal's structure is within 0.1 Å of space group P2_12_12.", "The crystal's relaxation began in space group Pbcn with 24 atoms in the primitive cell, and didn't keep that symmetry.", "Its Eu has a moment of about 6 μB, which marks it as trivalent, or nearly so. The real trivalent ion has no moment in its ground state, since its orbital moment, which is left out here, cancels its spin. r²SCAN also puts its one empty majority-spin 4f level at or just above the Fermi level, which closes any real gap or makes it far too narrow.", "The magnetic order is undecided, since an order that lay near or below parallel spins in rougher runs has no final run on this structure.", "r²SCAN puts europium's filled 4f states too high, which often closes a gap, and then makes its magnetic order unreliable. In that functional the crystal's electrons nearly fill whole bands, so the real one may well be a semiconductor."]}, "run_times": {"this_property": ["r²SCAN single point with electric field gradients, 2 runs (24 atoms, spin-polarised): 14 min (252 k-points) and 50 min (504 k-points) on 32 vCPUs (Intel Xeon).", "r²SCAN single point (24 atoms, 252 k-points, spin-polarised): 11 min on 32 vCPUs (Intel Xeon).", "Together these used 40 vCPU-hours."]}}